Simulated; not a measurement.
{"formula": "NiPt3", "space_group": "Pnma", "property": "magnetic moments under pressure", "method": {"name": "r²SCAN, from cells of slightly less and more volume with the shape and atoms relaxed, at 0 K", "program": "dft", "known_error": "In our tests of r²SCAN on three strongly magnetic metals, the net moment's fall with pressure was within 12% of the measured one in two of them, but three times too small in YFe₂, and in 29 crystals whose d ln m/d ln V was 1 or more, another meta-GGA found no magnetic order in half, and typically differed by a factor of two in the rest."}, "notes": ["The values leave out spin–orbit coupling.", "The remaining notes are on the crystal's structure and ground state.", "r²SCAN can give a metal moments that are too large, or that the real one lacks, and can choose the wrong order."], "caution": "Some of these results are doubtful; see the notes after them.", "structure": {"cell": {"a": 4.74, "b": 8.988, "c": 5.428}, "sites": [["Ni", "4c", 0.0926, 0.25, 0.1147], ["Pt", "4c", 0.082, 0.25, 0.6097], ["Pt", "8d", 0.2461, 0.5029, 0.8714]], "relaxed_in": "r²SCAN", "starting_structure": "a calculated one from the Alexandria database"}, "values": {"log_moment_slope_with_log_volume": 0.62, "hydrostatic_bulk_modulus_GPa": 230}, "ground_state": {"method": "r²SCAN", "program": "dft", "energy_above_hull_meV_per_atom": 56, "magnetic_order": "ferromagnetic"}, "notes_on_the_results": {"notes": ["With 2% less and more volume (steps of 0.02 in ln V), and the shape and atoms relaxed, in the same magnetic order, the pressure changes by +4.86 and −4.33 GPa, which is a bulk modulus of 230 GPa. Each 1% of volume changes a by 0.33%, b by 0.36% and c by 0.31%.", "The integral of the spin density's size, which is 0.54 μB per atom, changes by −1.23% when squeezed and by +1.26% when stretched, so d ln m/d ln V is 0.62. The net moment changes by −0.024 and +0.025 μB per formula unit.", "Its elastic constants didn't settle whether the structure is mechanically stable, and these results are for it with its symmetry kept.", "The remaining notes are on the crystal's structure and ground state.", "Another structure of this formula, one built by analogy with a form of CoPt₃, in space group R-3m, lies 53 meV per atom below the crystal."]}, "run_times": {"this_property": ["r²SCAN relaxation in a fixed cell, 8 runs (16 atoms, 392 k-points, spin-polarised): from 61 s (2 steps) to 2.6 min (3 steps) on 16 vCPUs, summing to 14 min."]}}